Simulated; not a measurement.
{"formula": "Rb3KU2Te6", "space_group": "C2/m", "property": "Bader charges", "method": {"name": "r²SCAN+rVV10, with Bader's analysis of the density", "program": "our DFT code", "known_error": "In our tests on over 100 crystals, our DFT code's and VASP's mean charges of an element differed by 0.01 e in the median, and by about 0.3 e at most, in perchlorates, where our DFT code's match a calculation with all the electrons."}, "notes": ["Sites are numbered by element in the order of the structure's list, and are given only where an element's atoms differ by 0.05 e or more.", "A Bader charge is not an oxidation state: in a salt it's usually smaller, and in an alloy it also counts how the atoms share the space.", "Our own script averages the atoms' charges, and gives any maximum of the density on a bond between two like atoms of a non-metal or metalloid to those atoms.", "The values leave out spin–orbit coupling.", "The remaining notes are on the crystal's structure and ground state.", "A partly filled 5f shell has several states in r²SCAN, and a calculation can end in one that is up to 0.1 eV per atom above the lowest, with another gap and another ranking of the magnetic orders.", "The ground state's moments on uranium are the spins alone, without the orbital moments that spin–orbit coupling brings. The real moments on uranium, and their order, may be quite different, or they may vanish.", "Spin–orbit coupling, which is left out, splits the 5f bands of uranium, and may change the band gap markedly.", "With moments on an open 5f shell, the gap in r²SCAN+rVV10 was typically one to two thirds of HSE06's in our tests, both without spin–orbit coupling, which may narrow them.", "r²SCAN+rVV10 can choose the wrong magnetic order, or give one to a crystal that really has none."], "structure": {"cell": {"a": 21.328, "b": 4.642, "c": 10.07, "beta": 106.79}, "sites": [["Rb", "2a", 0, 0, 0], ["Rb", "4i", 0.3454, 0, 0.6653], ["K", "2c", 0, 0, 0.5], ["U", "4i", 0.3319, 0, 0.1683], ["Te", "4i", 0.1727, 0, 0.6318], ["Te", "4i", 0.1791, 0, 0.0551], ["Te", "4i", 0.4746, 0, 0.2406]], "relaxed_in": "r²SCAN+rVV10", "starting_structure": "a calculated one from the Alexandria database"}, "values": {"mean_charges_e": {"Rb": 0.78, "K": 0.78, "U": 1.81, "Te": -1.12}, "charges_of_unlike_sites_e": {"Te1": -1.15, "Te2": -1.09, "Te3": -1.12}, "mean_basin_volumes_Å3": {"Rb": 30.7, "K": 21.8, "U": 23.6, "Te": 52.6}}, "ground_state": {"method": "r²SCAN+rVV10", "program": "our DFT code", "energy_above_hull_meV_per_atom": 17, "magnetic_order": "antiferromagnetic"}, "run_times": {"this_property": ["Our DFT code, r²SCAN+rVV10 single point with Bader charges (12 atoms, 96 k-points, spin-polarised): 11 min on 16 vCPUs (Intel Xeon)."]}}